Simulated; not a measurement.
{"formula": "AuIn5Te8", "space_group": "P-42m", "property": "refractive index and optical absorption", "method": {"name": "r²SCAN+rVV10 by independent particles, moved to HSE06's gap, without excitons, local fields, phonons or spin–orbit coupling", "program": "dft", "known_error": "In our tests on 54 crystals with direct gaps over 1.2 eV, it missed the refractive index measured below the gap by 3% on average, while Abbe numbers were about a quarter too high, and absorption near the edge was often only half the measured."}, "notes": ["If p, d or f levels of Au and Te form a band edge, spin–orbit coupling mixes them, which can shrink the spread between polarisations.", "The remaining notes are on the crystal's structure and ground state.", "Without spin–orbit coupling, a narrow gap in r²SCAN+rVV10 of a compound of Sb, Te, Hg or Tl can be too wide as well as too narrow.", "With spin–orbit coupling a gap in r²SCAN+rVV10 is usually too narrow, so it needn't be nearer the real one than the gap without."], "caution": "Some of these results are doubtful; see the notes after them.", "structure": {"cell": {"a": 6.218, "c": 12.54}, "sites": [["Au", "1a", 0, 0, 0], ["In", "1b", 0.5, 0.5, 0.5], ["In", "4m", 0, 0.5, 0.2425], ["Te", "4n", 0.2228, 0.2228, 0.387], ["Te", "4n", 0.271, 0.271, 0.8918]], "relaxed_in": "r²SCAN+rVV10", "starting_structure": "a guess, made by putting other elements into another crystal's structure, and relaxing or resizing it with learned potentials"}, "values": {"refractive_index_at_long_wavelengths": 3.16, "electronic_permittivity": 10.0, "refractive_index_at_589_nm": 3.61, "refractive_index_at_589_nm_by_polarisation": {"across c": 3.41, "along c": 3.98}, "birefringence_at_long_wavelengths": 0.066, "birefringence_at_589_nm": 0.564, "abbe_number": null, "onset_of_direct_absorption_at_1_per_μm_eV": 1.02, "onset_above_band_gap_eV": 0.08, "onset_of_direct_absorption_at_10_per_μm_eV": 1.91, "direct_absorption_at_589_nm_per_μm": 13, "efficiency_of_an_ideal_solar_cell_0.5_μm_thick_by_direct_absorption_percent": 27.8}, "ground_state": {"method": "r²SCAN+rVV10", "program": "dft", "energy_above_hull_meV_per_atom": 4, "magnetic_order": "none"}, "notes_on_the_results": {"notes": ["Every transition is moved up by 0.34 eV, which makes the least direct gap 0.94 eV, as in HSE06. That is also its band gap.", "The transition across r²SCAN+rVV10's least direct gap, at Γ, is allowed: its Kane energy 2|p|²/m is 3.42 eV, as a mean over polarisations (5.1 across c and 0.00 along c). That is summed over the 2 transitions within about 0.03 eV of the lowest.", "Some polarisation reaches 1 per μm at 0.98 eV, and at 1.21 eV all of them do, a spread of 0.24 eV. By axis, it is first reached at 0.98 eV across c and 1.21 eV along c.", "Up to 8 eV, the mean ε₂, smoothed by 0.1 eV, has a peak of 13 at 4.2 eV.", "Light of 589 nm lies above the direct gap, so the index there is the real part of a complex one, which we haven't tested and which can change fast with the wavelength. The mean index doesn't rise from 656 nm to 486, where it is 3.69 and 3.68, so it has no Abbe number.", "Sunlight (AM1.5G) offers 51.5 mA/cm² above the band gap of 0.94 eV, of which a film 500 nm thick on a mirror, with no reflection at its front, absorbs 46.7. With only the radiative loss of a perfect absorber with that gap, a film's efficiency would be 27.8%.", "Spin–orbit coupling, which is left out, narrows the least direct gap by 0.23 eV, and may move the onsets by as much.", "The onsets share the error of HSE06's gap. In our tests on 27 semiconductors to which it gave under 1 eV, HSE06 missed the measured gap by 0.2 eV on average."]}, "run_times": {"this_property": ["HSE06 single point with band energies (14 atoms, 75 k-points, bands at 7 k-points): 41 s on 32 vCPUs (AMD EPYC).", "r²SCAN+rVV10 single point with independent-particle optics (14 atoms, 64 k-points, 189 bands, k·p interpolation between the k-points): 2.0 min on 4 vCPUs (AMD EPYC).", "r²SCAN+rVV10 single point with independent-particle optics (14 atoms, 64 k-points, 1 k-point for the optics, 24 empty bands): 52 s on 4 vCPUs (AMD EPYC).", "Together these used 33 vCPU-minutes."]}}